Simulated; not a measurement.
{"formula": "Na2PbF4", "space_group": "Fd-3m", "property": "orbital make-up of the electronic states", "method": {"name": "r²SCAN, with Löwdin's projections of the states", "program": "our DFT code", "known_error": "In our tests on 61 crystals, our DFT code and VASP agreed within 0.05 eV on a centre and 1 point on a share nine times in ten, but another choice of orbitals often changes a share by 10 to 60% of itself, and typically moves a centre by 0.1 eV, or by 0.3 for an early metal's d and 0.7 for a metal's p."}, "notes": ["Our DFT code projects the states on free atoms' orbitals, made orthogonal by Löwdin's method, and our own script averages over energy, so counts and shares are approximate.", "A shell's centre is the mean energy of the middle 80% of its filled states, over all its element's atoms, and its marks are the means around their 10% and 90% points. Its count includes its share of the bonds, so a formally empty shell has one too.", "What a shell has below the lowest energy that is counted, as in the 2s bands of N, O and F, is left out, so its count can be short.", "Energies are from the valence-band top, and states are counted down to −12 eV, or −17 for Pb 6s. A shell may have gaps between its marks, so its centre is a mean and needn't be a level. Weight in a distant band can pull a mark far out, and the centre too.", "The shares of the highest filled and the lowest empty state are means over any states that are degenerate with them. Those within 0.3 eV can differ, since a flatter band nearby can outweigh that state.", "The rest of the states lies in shells that aren't named, such as most elements' outer s, or in no orbital, as between the atoms. Most metals' empty p shells aren't projected on, so their neighbours' counts and shares take in part of that weight.", "These states are calculated without spin–orbit coupling, which would split Pb 6p.", "The remaining notes are on the crystal's structure and ground state.", "Without spin–orbit coupling, the gap in r²SCAN of a halide of Tl or Pb is typically about 10% too narrow.", "With spin–orbit coupling a gap in r²SCAN is usually too narrow, so it needn't be nearer the real one than the gap without."], "structure": {"origin_choice": 2, "cell": {"a": 9.67}, "sites": [["Na", "16c", 0, 0, 0], ["Pb", "8b", 0.375, 0.375, 0.375], ["F", "32e", 0.2374, 0.2374, 0.2374]], "relaxed_in": "r²SCAN", "starting_structure": "a calculated one from the Alexandria database"}, "values": {"filled_shells": {"Pb 6s": {"electrons_per_atom": 1.9, "centre_eV": -4.73, "lower_mark_eV": -6.6, "upper_mark_eV": -0.1}, "Pb 6p": {"electrons_per_atom": 0.7, "centre_eV": -3.04, "lower_mark_eV": -3.4, "upper_mark_eV": -2.5}, "F 2p": {"electrons_per_atom": 5.7, "centre_eV": -2.38, "lower_mark_eV": -3.3, "upper_mark_eV": -1.5}}, "shares_within_0.3_eV_of_the_valence_band_top_percent": {"F 2p": 67, "Pb 6s": 30, "Pb 6p": 1, "the rest": 3}, "shares_within_0.3_eV_of_the_conduction_band_bottom_percent": {"Pb 6p": 73, "F 2p": 14, "the rest": 13}, "shares_of_the_highest_filled_state_percent": {"F 2p": 68, "Pb 6s": 31, "Pb 6p": 1, "the rest": 1}, "shares_of_the_lowest_empty_state_percent": {"Pb 6p": 72, "F 2p": 13, "the rest": 16}}, "ground_state": {"method": "r²SCAN", "program": "our DFT code", "energy_above_hull_meV_per_atom": 78, "magnetic_order": "none"}, "notes_on_the_results": {"notes": ["The remaining notes are on the crystal's structure and ground state.", "The crystal's relaxation began in space group I4_1/amd with 14 atoms in the primitive cell, and ended within 0.03 Å of the higher symmetry of space group Fd-3m."]}, "run_times": {"this_property": ["Our DFT code, r²SCAN single point with density of states (14 atoms, 5×5×5 k-mesh, 12×12×12 k-mesh for the density of states): 25 s on 16 vCPUs (Intel Xeon)."]}}